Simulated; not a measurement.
{"series": "Responses to fields and strains: Fluorite oxides with 1 Sr on cation sites and 1 anion vacancy, in a cell of 32 formula units, as a (001) film at 0% strain", "what_changes": "the host", "about": "These values are gathered from the members' own records, and the series may have further members that aren't given here. A pair of members is compared in the methods that have both. The methods disagree on it if two put it in opposite orders, each by more than any stated margin, and it's otherwise too close to tell if one is within that margin. Signs are counted likewise. A percentage is null where the mean size is within the margin. Agreement between methods doesn't show that they're right.", "quantities": [{"quantity": "the polar phase's static permittivity normal to the film", "methods_and_checks": ["DFT, for one domain at 0 K, from structures that the learned potential PET-MAD proposed. Each functional has its own relaxations. Against measurements, the static permittivity of stress-free cells in r²SCAN+rVV10 had errors of −31 to +145% (8 values) in HfO2 and its alloys and −11 to +27% (6 values) in ZrO2 and its alloys."], "members": [{"member": "Hf0.5Zr0.5O2", "r²SCAN+rVV10": 24.8, "r²SCAN": 25.5, "PBEsol": 25.6, "LDA": 24.2}, {"member": "HfO2", "r²SCAN+rVV10": 22.0, "r²SCAN": 22.7, "PBEsol": 22.9, "LDA": 21.6}, {"member": "ZrO2", "r²SCAN+rVV10": 27.6, "r²SCAN": 28.5, "PBEsol": 28.4, "LDA": 26.8}], "agreement": {"margin": 0.3, "all methods": {"on_each_member's_sign": {"agree": 3, "disagree": 0}, "on_each_pair's_order": {"agree": 3, "disagree": 0}}, "r²SCAN against r²SCAN+rVV10": {"on_each_member's_sign": {"agree": 3, "disagree": 0}, "on_each_pair's_order": {"agree": 3, "disagree": 0}, "mean_difference": 0.767, "mean_absolute_difference_as_percent_of_the_mean_size": 3.1, "mean_absolute_difference_in_changes_between_members_as_percent_of_their_mean_size": 3.6}, "PBEsol against r²SCAN+rVV10": {"on_each_member's_sign": {"agree": 3, "disagree": 0}, "on_each_pair's_order": {"agree": 3, "disagree": 0}, "mean_difference": 0.833, "mean_absolute_difference_as_percent_of_the_mean_size": 3.4, "mean_absolute_difference_in_changes_between_members_as_percent_of_their_mean_size": 1.8}, "LDA against r²SCAN+rVV10": {"on_each_member's_sign": {"agree": 3, "disagree": 0}, "on_each_pair's_order": {"agree": 3, "disagree": 0}, "mean_difference": -0.6, "mean_absolute_difference_as_percent_of_the_mean_size": 2.4, "mean_absolute_difference_in_changes_between_members_as_percent_of_their_mean_size": 7.1}}}, {"quantity": "the polar phase's e33, in C/m²", "methods_and_checks": ["DFT, for one domain at 0 K, from structures that the learned potential PET-MAD proposed. Each functional has its own relaxations. Signs are for an axis along the polarisation, as counted from the fluorite structure. This quantity wasn't checked against measurements in HfO2 or ZrO2."], "members": [{"member": "Hf0.5Zr0.5O2", "r²SCAN+rVV10": -1.49, "r²SCAN": -1.32, "PBEsol": -1.39, "LDA": -1.6}, {"member": "HfO2", "r²SCAN+rVV10": -1.39, "r²SCAN": -1.27, "PBEsol": -1.32, "LDA": -1.46}, {"member": "ZrO2", "r²SCAN+rVV10": -1.6, "r²SCAN": -1.4, "PBEsol": -1.49, "LDA": -1.75}], "agreement": {"margin": 0.015, "all methods": {"on_each_member's_sign": {"agree": 3, "disagree": 0}, "on_each_pair's_order": {"agree": 3, "disagree": 0}}, "r²SCAN against r²SCAN+rVV10": {"on_each_member's_sign": {"agree": 3, "disagree": 0}, "on_each_pair's_order": {"agree": 3, "disagree": 0}, "mean_difference": 0.163, "mean_absolute_difference_as_percent_of_the_mean_size": 10.9, "mean_absolute_difference_in_changes_between_members_as_percent_of_their_mean_size": 38.1}, "PBEsol against r²SCAN+rVV10": {"on_each_member's_sign": {"agree": 3, "disagree": 0}, "on_each_pair's_order": {"agree": 3, "disagree": 0}, "mean_difference": 0.0933, "mean_absolute_difference_as_percent_of_the_mean_size": 6.2, "mean_absolute_difference_in_changes_between_members_as_percent_of_their_mean_size": 19.0}, "LDA against r²SCAN+rVV10": {"on_each_member's_sign": {"agree": 3, "disagree": 0}, "on_each_pair's_order": {"agree": 3, "disagree": 0}, "mean_difference": -0.11, "mean_absolute_difference_as_percent_of_the_mean_size": 7.4, "mean_absolute_difference_in_changes_between_members_as_percent_of_their_mean_size": 38.1}}}, {"quantity": "the polar phase's d33 with its plane clamped, in pm/V", "methods_and_checks": ["DFT, for one domain at 0 K, from structures that the learned potential PET-MAD proposed. Each functional has its own relaxations. Signs are for an axis along the polarisation, as counted from the fluorite structure. This quantity wasn't checked against measurements in HfO2 or ZrO2."], "members": [{"member": "Hf0.5Zr0.5O2", "r²SCAN+rVV10": -4.02, "r²SCAN": -3.54, "PBEsol": -3.87, "LDA": -4.33}, {"member": "HfO2", "r²SCAN+rVV10": -3.59, "r²SCAN": -3.25, "PBEsol": -3.55, "LDA": -3.82}, {"member": "ZrO2", "r²SCAN+rVV10": -4.47, "r²SCAN": -3.85, "PBEsol": -4.27, "LDA": -4.88}], "agreement": {"margin": 0.05, "all methods": {"on_each_member's_sign": {"agree": 3, "disagree": 0}, "on_each_pair's_order": {"agree": 3, "disagree": 0}}, "r²SCAN against r²SCAN+rVV10": {"on_each_member's_sign": {"agree": 3, "disagree": 0}, "on_each_pair's_order": {"agree": 3, "disagree": 0}, "mean_difference": 0.48, "mean_absolute_difference_as_percent_of_the_mean_size": 11.9, "mean_absolute_difference_in_changes_between_members_as_percent_of_their_mean_size": 31.8}, "PBEsol against r²SCAN+rVV10": {"on_each_member's_sign": {"agree": 3, "disagree": 0}, "on_each_pair's_order": {"agree": 3, "disagree": 0}, "mean_difference": 0.13, "mean_absolute_difference_as_percent_of_the_mean_size": 3.2, "mean_absolute_difference_in_changes_between_members_as_percent_of_their_mean_size": 18.2}, "LDA against r²SCAN+rVV10": {"on_each_member's_sign": {"agree": 3, "disagree": 0}, "on_each_pair's_order": {"agree": 3, "disagree": 0}, "mean_difference": -0.317, "mean_absolute_difference_as_percent_of_the_mean_size": 7.9, "mean_absolute_difference_in_changes_between_members_as_percent_of_their_mean_size": 20.5}}}, {"quantity": "the tetragonal phase's static permittivity normal to the film, with its fourfold axis in the film's plane", "methods_and_checks": ["DFT, for one domain at 0 K, from structures that the learned potential PET-MAD proposed. Each functional has its own relaxations. Against measurements, the static permittivity of stress-free cells in r²SCAN+rVV10 had errors of −31 to +145% (8 values) in HfO2 and its alloys and −11 to +27% (6 values) in ZrO2 and its alloys."], "members": [{"member": "Hf0.5Zr0.5O2", "note": "In every method the tetragonal cell has distorted with the cell's own period, and only 33 to 37% of the Hf and Zr that could have eight bonds keep them. That can halve its permittivity.", "r²SCAN+rVV10": 45.0, "r²SCAN": 46.8, "PBEsol": 43.2, "LDA": 39.8}, {"member": "ZrO2", "note": "In r²SCAN and PBEsol the tetragonal cell has distorted with the cell's own period, and only 44% of the Hf and Zr that could have eight bonds keep them. That can halve its permittivity. The other methods are in a less distorted form.", "r²SCAN+rVV10": 87.6, "r²SCAN": 45.7, "PBEsol": 43.7, "LDA": 59.3}], "agreement": {"margin": 0.4, "all methods": {"on_each_member's_sign": {"agree": 2, "disagree": 0}, "on_each_pair's_order": {"agree": 0, "disagree": 1}}, "r²SCAN against r²SCAN+rVV10": {"on_each_member's_sign": {"agree": 2, "disagree": 0}, "on_each_pair's_order": {"agree": 0, "disagree": 1}, "mean_difference": -20.0, "mean_absolute_difference_as_percent_of_the_mean_size": 33.0, "mean_absolute_difference_in_changes_between_members_as_percent_of_their_mean_size": 102.6}, "PBEsol against r²SCAN+rVV10": {"on_each_member's_sign": {"agree": 2, "disagree": 0}, "on_each_pair's_order": {"agree": 1, "disagree": 0}, "mean_difference": -22.8, "mean_absolute_difference_as_percent_of_the_mean_size": 34.5, "mean_absolute_difference_in_changes_between_members_as_percent_of_their_mean_size": 98.8}, "LDA against r²SCAN+rVV10": {"on_each_member's_sign": {"agree": 2, "disagree": 0}, "on_each_pair's_order": {"agree": 1, "disagree": 0}, "mean_difference": -16.8, "mean_absolute_difference_as_percent_of_the_mean_size": 25.3, "mean_absolute_difference_in_changes_between_members_as_percent_of_their_mean_size": 54.2}}}, {"quantity": "the monoclinic phase's static permittivity normal to the film, with its long axis (when stress-free) along the film's normal and its twofold axis in the film's plane", "methods_and_checks": ["DFT, for one domain at 0 K, from structures that the learned potential PET-MAD proposed. Each functional has its own relaxations. Against measurements, the static permittivity of stress-free cells in r²SCAN+rVV10 had errors of −31 to +145% (8 values) in HfO2 and its alloys and −11 to +27% (6 values) in ZrO2 and its alloys."], "members": [{"member": "Hf0.5Zr0.5O2", "r²SCAN+rVV10": 15.8, "r²SCAN": 16.2, "PBEsol": 16.4, "LDA": 15.5}, {"member": "HfO2", "r²SCAN+rVV10": 14.9, "r²SCAN": 15.3, "PBEsol": 15.6, "LDA": 14.7}, {"member": "ZrO2", "r²SCAN+rVV10": 16.7, "r²SCAN": 17.1, "PBEsol": 17.3, "LDA": 16.2}], "agreement": {"margin": 0.2, "all methods": {"on_each_member's_sign": {"agree": 3, "disagree": 0}, "on_each_pair's_order": {"agree": 3, "disagree": 0}}, "r²SCAN against r²SCAN+rVV10": {"on_each_member's_sign": {"agree": 3, "disagree": 0}, "on_each_pair's_order": {"agree": 3, "disagree": 0}, "mean_difference": 0.4, "mean_absolute_difference_as_percent_of_the_mean_size": 2.5, "mean_absolute_difference_in_changes_between_members_as_percent_of_their_mean_size": 0.0}, "PBEsol against r²SCAN+rVV10": {"on_each_member's_sign": {"agree": 3, "disagree": 0}, "on_each_pair's_order": {"agree": 3, "disagree": 0}, "mean_difference": 0.633, "mean_absolute_difference_as_percent_of_the_mean_size": 4.0, "mean_absolute_difference_in_changes_between_members_as_percent_of_their_mean_size": 5.6}, "LDA against r²SCAN+rVV10": {"on_each_member's_sign": {"agree": 3, "disagree": 0}, "on_each_pair's_order": {"agree": 3, "disagree": 0}, "mean_difference": -0.333, "mean_absolute_difference_as_percent_of_the_mean_size": 2.1, "mean_absolute_difference_in_changes_between_members_as_percent_of_their_mean_size": 16.7}}}]}